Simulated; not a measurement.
{"formula": "RaFeRuO6", "space_group": "P312", "property": "refractive index and optical absorption", "method": {"name": "r²SCAN+U by independent particles, moved to HSE06's gap, without excitons, local fields, phonons or spin–orbit coupling", "program": "dft", "known_error": "We have no test on magnets, and in our tests on 54 other crystals with direct gaps over 1.2 eV, it missed the refractive index measured below the gap by 3% on average."}, "notes": ["Spin–orbit coupling, which is left out, may change the gap and this spectrum.", "The onsets share the error of HSE06's gap. In our tests on 44 magnetic insulators of 3d metals, HSE06 missed the measured gap, mostly an edge of absorption, by 0.7 eV on average, and was usually too wide.", "The remaining notes are on the crystal's structure and ground state.", "Nearly all the compounds of Ra from which the hull is built are copies of like elements' compounds, so a missing competing phase is likelier than usual.", "The magnetic orders were compared without spin–orbit coupling, which is strong on Ru, and can change which is lowest.", "r²SCAN+U can choose the wrong magnetic order, or give one to a crystal that really has none."], "caution": "Some of these results are doubtful; see the notes after them.", "structure": {"cell": {"a": 5.105, "c": 5.864}, "sites": [["Ra", "1a", 0, 0, 0], ["Fe", "1d", "1/3", "2/3", 0.5], ["Ru", "1f", "2/3", "1/3", 0.5], ["O", "6l", 0.0114, 0.3945, 0.6796]], "relaxed_in": "r²SCAN+U (U = 2.5 eV on Fe)", "starting_structure": "a guess, made by putting other elements into another crystal's structure, with its cell estimated from like compounds, by learned potentials and a fit to DFT's volumes"}, "values": {"refractive_index_at_long_wavelengths": 2.54, "electronic_permittivity": 6.43, "refractive_index_at_589_nm": 2.94, "refractive_index_at_589_nm_by_polarisation": {"across c": 3.12, "along c": 2.54}, "birefringence_at_long_wavelengths": 0.319, "birefringence_at_589_nm": 0.58, "abbe_number": null, "onset_of_direct_absorption_at_1_per_μm_eV": 1.92, "onset_above_band_gap_eV": 0.42, "onset_of_direct_absorption_at_10_per_μm_eV": 2.39, "direct_absorption_at_589_nm_per_μm": 1.6, "efficiency_of_an_ideal_solar_cell_0.5_μm_thick_by_direct_absorption_percent": 22.8}, "ground_state": {"method": "r²SCAN+U", "program": "dft", "energy_above_hull_meV_per_atom": 78, "magnetic_order": "antiferromagnetic"}, "notes_on_the_results": {"notes": ["Every transition is moved up by 1.12 eV, which makes the least direct gap 1.50 eV, as in HSE06. That is also its band gap.", "The transition across r²SCAN+U's least direct gap is forbidden or nearly so: its Kane energy 2|p|²/m is under 0.01 eV. No transition at that point up to 3.0 eV higher has a mean Kane energy of 1 eV.", "Direct absorption that is under 1 per μm, but can still matter in a thick piece, begins at the least direct gap of 1.50 eV.", "Some polarisation reaches 1 per μm at 1.72 eV, and at 1.92 eV all of them do, a spread of 0.20 eV. By axis, it is first reached at 1.92 eV across c and 1.72 eV along c.", "Up to 8 eV, the mean ε₂, smoothed by 0.1 eV, has peaks of 5.9 at 2.7 eV, 6.1 at 3.4 eV, 7.6 at 4.5 eV and 6.9 at 7.1 eV.", "Light of 589 nm lies above the direct gap, so the index there is the real part of a complex one, which we haven't tested and which can change fast with the wavelength. The mean index rises by 0.5001 from 656 to 486 nm, for an Abbe number of 3.9, which doesn't count, since the crystal absorbs at or near those wavelengths.", "Sunlight (AM1.5G) offers 29.1 mA/cm² above the band gap of 1.50 eV, of which a film 500 nm thick on a mirror, with no reflection at its front, absorbs 20.8. With only the radiative loss of a perfect absorber with that gap, a film's efficiency would be 22.8%. That is as uncertain as the absorption near the edge.", "The shift exceeds the gap that it corrects, so the strength of the absorption near the edge is uncertain. Where that absorption is strong, the index is uncertain too, even at long wavelengths. In a magnet one shift for all transitions is crude, and those within an ion's own shell, which colour many such crystals, are missing.", "HSE06 can hold up moments and open a false gap in a compound of a 4d or 5d metal that is really a metal, as many ruthenates and molybdates are.", "The remaining notes are on the crystal's structure and ground state.", "The crystal has moments on Ru, which has no U, and in our tests on such compounds the gap in r²SCAN+U was typically a third of HSE06's."]}, "run_times": {"this_property": ["HSE06 single point with band energies (18 atoms, 32 k-points, bands at 3 k-points, spin-polarised): 78 s on 32 vCPUs (Intel Xeon).", "r²SCAN+U single point with independent-particle optics, 2 runs (18 atoms, 256 k-points, spin-polarised): 55 s (1 k-point for the optics, 52 empty bands) and 16 min (86 empty bands, k·p interpolation between the k-points) on 16 vCPUs (Intel Xeon).", "Together these used 5.2 vCPU-hours."]}}